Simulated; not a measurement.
{"formula": "Mg2CdTe3", "space_group": "Cc", "property": "infrared spectrum", "method": {"name": "r²SCAN+rVV10, from the harmonic vibrations at Γ and the Born charges, with the response to a field in r²SCAN", "program": "dft", "known_error": "In our tests of r²SCAN on 200 measured infrared and Raman lines of 41 crystals, half of the frequencies were within 1.6% and nine in ten within 7%, soft ones worst, but no intensity was compared with a measurement."}, "notes": ["By symmetry, the optical modes are 16A′ + 17A″, seen in both Raman and infrared spectra.", "Only a few kinds of bond are examined in naming a mode's motion, so it may also stretch others.", "The lines are at their harmonic, transverse frequencies. Stability away from Γ wasn't calculated. Intensities are areas, averaged over directions and for a mole of the formula as it's written. A relative one has the largest as 100. Brackets give the direction of the field that is absorbed. Only the main shares of the kinetic energy are given.", "The values leave out spin–orbit coupling.", "The remaining notes are on the crystal's structure and ground state.", "The gap in r²SCAN+rVV10 is typically 20 to 30% too narrow, by our tests.", "With spin–orbit coupling a gap in r²SCAN+rVV10 is usually too narrow, so it needn't be nearer the real one than the gap without."], "caution": "Some of these results are doubtful; see the notes after them.", "values": {"infrared_active_lines": 33, "strongest_line_cm-1": 245, "its_intensity_km_per_mol": 272, "total_intensity_km_per_mol": 1285, "highest_polar_longitudinal_frequency_cm-1": 281, "lines": [{"frequency_cm-1": 33, "symmetry": "A″ (∥ b)", "relative_intensity": 0, "raman_active": true, "kinetic_energy": "Te 59%, Cd 35%"}, {"frequency_cm-1": 33, "symmetry": "A′ (⊥ b)", "relative_intensity": 0, "raman_active": true, "kinetic_energy": "Te 62%, Cd 31%"}, {"frequency_cm-1": 43, "symmetry": "A″ (∥ b)", "relative_intensity": 0, "raman_active": true, "kinetic_energy": "Te 59%, Cd 33%"}, {"frequency_cm-1": 46, "symmetry": "A′ (⊥ b)", "relative_intensity": 0, "raman_active": true, "kinetic_energy": "Te 65%, Cd 25%"}, {"frequency_cm-1": 50, "symmetry": "A′ (⊥ b)", "relative_intensity": 0, "raman_active": true, "kinetic_energy": "Te 69%, Cd 19%"}, {"frequency_cm-1": 55, "symmetry": "A″ (∥ b)", "relative_intensity": 0, "raman_active": true, "kinetic_energy": "Te 73%"}, {"frequency_cm-1": 64, "symmetry": "A″ (∥ b)", "relative_intensity": 1, "raman_active": true, "kinetic_energy": "Te 64%, Cd 25%"}, {"frequency_cm-1": 66, "symmetry": "A′ (⊥ b)", "relative_intensity": 0, "raman_active": true, "kinetic_energy": "Te 68%, Cd 21%"}, {"frequency_cm-1": 71, "symmetry": "A′ (⊥ b)", "relative_intensity": 0, "raman_active": true, "kinetic_energy": "Te 73%"}, {"frequency_cm-1": 72, "symmetry": "A″ (∥ b)", "relative_intensity": 0, "raman_active": true, "kinetic_energy": "Te 74%"}, {"frequency_cm-1": 113, "symmetry": "A′ (⊥ b)", "relative_intensity": 0, "raman_active": true, "kinetic_energy": "Te 93%"}, {"frequency_cm-1": 114, "symmetry": "A″ (∥ b)", "relative_intensity": 0, "raman_active": true, "kinetic_energy": "Te 96%"}, {"frequency_cm-1": 115, "symmetry": "A″ (∥ b)", "relative_intensity": 0, "raman_active": true, "kinetic_energy": "Te 87%"}, {"frequency_cm-1": 116, "symmetry": "A′ (⊥ b)", "relative_intensity": 0, "raman_active": true, "kinetic_energy": "Te 95%"}, {"frequency_cm-1": 120, "symmetry": "A″ (∥ b)", "relative_intensity": 0, "raman_active": true, "kinetic_energy": "Te 94%"}, {"frequency_cm-1": 138, "symmetry": "A′ (⊥ b)", "relative_intensity": 18, "raman_active": true, "kinetic_energy": "Cd 52%, Te 47%", "motion": "stretches Cd–Te"}, {"frequency_cm-1": 140, "symmetry": "A″ (∥ b)", "relative_intensity": 15, "raman_active": true, "kinetic_energy": "Cd 50%, Te 49%", "motion": "stretches Cd–Te"}, {"frequency_cm-1": 141, "symmetry": "A′ (⊥ b)", "relative_intensity": 13, "raman_active": true, "kinetic_energy": "Te 54%, Cd 45%", "motion": "stretches Cd–Te"}, {"frequency_cm-1": 142, "symmetry": "A″ (∥ b)", "relative_intensity": 2, "raman_active": true, "kinetic_energy": "Te 52%, Cd 47%", "motion": "stretches Cd–Te"}, {"frequency_cm-1": 144, "symmetry": "A″ (∥ b)", "relative_intensity": 5, "raman_active": true, "kinetic_energy": "Te 58%, Cd 42%", "motion": "stretches Cd–Te"}, {"frequency_cm-1": 145, "symmetry": "A′ (⊥ b)", "relative_intensity": 16, "raman_active": true, "kinetic_energy": "Te 59%, Cd 41%", "motion": "stretches Cd–Te"}, {"frequency_cm-1": 238, "symmetry": "A″ (∥ b)", "relative_intensity": 0, "raman_active": true, "kinetic_energy": "Mg 83%, Te 17%", "motion": "stretches Mg–Te"}, {"frequency_cm-1": 240, "symmetry": "A′ (⊥ b)", "relative_intensity": 5, "raman_active": true, "kinetic_energy": "Mg 84%, Te 15%", "motion": "stretches Mg–Te"}, {"frequency_cm-1": 241, "symmetry": "A′ (⊥ b)", "relative_intensity": 3, "raman_active": true, "kinetic_energy": "Mg 84%, Te 16%", "motion": "stretches Mg–Te"}, {"frequency_cm-1": 243, "symmetry": "A″ (∥ b)", "relative_intensity": 3, "raman_active": true, "kinetic_energy": "Mg 86%", "motion": "stretches Mg–Te"}, {"frequency_cm-1": 243, "symmetry": "A″ (∥ b)", "relative_intensity": 37, "raman_active": true, "kinetic_energy": "Mg 86%", "motion": "stretches Mg–Te"}, {"frequency_cm-1": 244, "symmetry": "A′ (⊥ b)", "relative_intensity": 90, "raman_active": true, "kinetic_energy": "Mg 85%, Te 15%", "motion": "stretches Mg–Te"}, {"frequency_cm-1": 245, "symmetry": "A′ (⊥ b)", "relative_intensity": 100, "raman_active": true, "kinetic_energy": "Mg 84%, Te 16%", "motion": "stretches Mg–Te"}, {"frequency_cm-1": 247, "symmetry": "A″ (∥ b)", "relative_intensity": 74, "raman_active": true, "kinetic_energy": "Mg 89%", "motion": "stretches Mg–Te"}, {"frequency_cm-1": 253, "symmetry": "A′ (⊥ b)", "relative_intensity": 46, "raman_active": true, "kinetic_energy": "Mg 93%", "motion": "stretches Mg–Te"}, {"frequency_cm-1": 256, "symmetry": "A″ (∥ b)", "relative_intensity": 16, "raman_active": true, "kinetic_energy": "Mg 95%", "motion": "stretches Mg–Te"}, {"frequency_cm-1": 258, "symmetry": "A′ (⊥ b)", "relative_intensity": 19, "raman_active": true, "kinetic_energy": "Mg 95%", "motion": "stretches Mg–Te"}, {"frequency_cm-1": 268, "symmetry": "A″ (∥ b)", "relative_intensity": 3, "raman_active": true, "kinetic_energy": "Mg 97%", "motion": "stretches Mg–Te"}]}, "structure": {"cell": {"a": 7.914, "b": 13.713, "c": 7.921, "beta": 109.45}, "sites": [["Mg", "4a", 0, 0.0831, 0], ["Mg", "4a", 0.0017, 0.2495, 0.5001], ["Cd", "4a", 0.0016, 0.4161, 1.0007], ["Te", "4a", 0.3733, 0.0853, 0.122], ["Te", "4a", 0.3748, 0.2524, 0.6272], ["Te", "4a", 0.3806, 0.4166, 0.1272]], "relaxed_in": "r²SCAN+rVV10", "starting_structure": "a calculated one from the Alexandria database"}, "ground_state": {"method": "r²SCAN+rVV10", "program": "dft", "energy_above_hull_meV_per_atom": 2, "magnetic_order": "none"}, "notes_on_the_results": {"notes": ["The second strongest line, at 244 cm⁻¹, is 90% as strong as the strongest, so a small error could make them change places.", "The Born charges, as means over directions and each element's atoms, are 1.92 for Mg, 2.13 for Cd and −1.99 for Te."]}, "run_times": {"this_property": ["r²SCAN+rVV10 finite-difference Γ-point phonons with their ground state (12 atoms, 36 k-points): 1.7 min on 16 vCPUs (AMD EPYC).", "r²SCAN DFPT permittivity and Born charges with their ground state (12 atoms, 36 k-points, further k-points of its own for the field's response): 88 s on 16 vCPUs (AMD EPYC).", "Together these used 51 vCPU-minutes."]}}